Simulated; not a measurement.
{"material": "amorphous Si₁₄Sb₁₂Se₄₈.₈Te₂₅.₂", "family": "chalcogenide glasses", "design": {"Ge": 0, "As": 0, "Sb": 12, "Si": 14, "Ga": 0, "chalcogens": {"Se": 66, "Te": 34}}, "nominal_atomic_percent": {"Si": 14, "Sb": 12, "Se": 48.84, "Te": 25.16}, "method": "One small cell of this glass, which a learned potential quenched from the melt. r²SCAN-D3 in the DFT code relaxed the atoms without spin, in a cell whose volume the potential had set, and HSE06 was run on the result. A gap lies between a cell's highest filled and lowest empty levels at Γ. The gap without tail states leaves about four orbitals per hundred atoms out of each band. The formation energy is from the elements' crystals, with no correction. The quench is many orders of magnitude faster than any real melt's, and the glass has no hydrogen or pores, so a deposited film may be denser or lighter. This composition may crystallise or unmix when it is really melted. In tests r²SCAN-D3 lowered the potential's resting cells by 20 to 75 meV/atom, so the potential's structures are approximate. No glass with Sb and without Ge was compared with measurements. In such selenides this potential has given Sb four Se at 2.72 Å, where measured Ge–Ga–Sb–Se glasses have three at 2.58 Å, so this network may be its artefact.", "check_against_measurements": "None of these values has been checked against measurements.", "atoms_in_the_cell": {"Sb": 10, "Se": 39, "Si": 11, "Te": 20}, "shows_crystalline_order": false, "formation_energy_ev_per_atom": -0.179, "relaxation": {"converged": true, "steps": 18, "energy_change_ev": -2.803, "largest_force_left_ev_per_angstrom": 0.054}, "structure_from_the_learned_potential": {"cubic_cell_side_angstrom": 13.856, "positions_angstrom": {"Sb": [[4.21, 10.038, 0.061], [3.518, 9.134, 6.39], [12.01, 8.235, 7.021], [2.349, 13.75, 9.179], [3.18, 1.039, 4.105], [6.952, 7.086, 13.318], [7.643, 5.233, 5.487], [13.354, 2.164, 3.341], [10.481, 3.398, 0.694], [4.763, 0.135, 12.513]], "Se": [[8.038, 2.672, 5.053], [5.74, 5.05, 3.75], [6.759, 12.563, 5.062], [2.432, 4.735, 8.314], [0.419, 11.594, 6.959], [6.016, 4.96, 7.544], [5.268, 1.514, 2.586], [4.754, 12.485, 0.793], [13.72, 6.789, 2.56], [5.747, 12.253, 10.849], [4.638, 6.49, 0.553], [13.396, 5.389, 5.901], [4.977, 4.756, 11.011], [2.724, 3.613, 0.053], [4.325, 1.609, 9.6], [0.584, 8.028, 8.477], [0.821, 10.282, 1.274], [2.467, 10.699, 11.687], [8.053, 7.665, 1.777], [7.56, 0.476, 8.276], [1.877, 3.199, 3.562], [6.004, 8.324, 6.015], [7.299, 10.705, 8.387], [10.047, 12.389, 6.357], [10.107, 4.69, 2.941], [1.962, 6.509, 11.633], [13.026, 3.111, 0.945], [4.491, 2.251, 5.999], [1.403, 7.935, 1.209], [4.355, 7.994, 9.286], [10.929, 9.784, 8.865], [2.53, 6.965, 5.375], [4.096, 12.589, 7.578], [9.423, 8.438, 5.916], [13.442, 12.723, 12.939], [8.048, 7.407, 9.243], [6.445, 9.533, 12.662], [9.359, 10.776, 2.927], [10.597, 5.769, 13.403]], "Si": [[3.404, 6.012, 9.951], [0.57, 10.652, 12.865], [1.251, 6.349, 7.161], [6.112, 7.179, 7.994], [5.889, 2.846, 4.316], [8.937, 9.121, 7.993], [3.613, 5.357, 12.729], [10.022, 6.526, 1.61], [7.888, 12.444, 7.044], [5.537, 13.617, 9.041], [8.926, 12.453, 4.362]], "Te": [[11.398, 5.596, 9.549], [9.646, 11.548, 11.535], [11.534, 4.175, 7.256], [13.262, 3.747, 10.985], [11.416, 1.727, 11.078], [0.434, 13.52, 2.384], [10.699, 9.681, 13.29], [3.269, 10.809, 4.077], [13.072, 13.809, 6.513], [7.363, 1.336, 12.738], [8.754, 13.06, 13.672], [13.178, 10.069, 5.19], [1.659, 2.183, 12.098], [5.207, 9.437, 2.808], [11.638, 8.252, 2.633], [1.121, 1.706, 7.393], [9.992, 0.593, 3.151], [12.926, 8.821, 11.958], [12.886, 13.257, 10.49], [11.655, 12.308, 2.365]]}}, "structure_relaxed_by_dft": {"cubic_cell_side_angstrom": 13.856, "positions_angstrom": {"Sb": [[4.214, 9.877, 0.119], [3.56, 9.037, 6.293], [12.145, 8.174, 6.701], [2.445, 13.63, 8.791], [3.208, 0.908, 4.164], [6.868, 6.885, 13.222], [7.804, 5.122, 5.602], [13.298, 2.32, 3.462], [10.519, 3.571, 0.849], [4.358, 13.779, 12.493]], "Se": [[7.949, 2.502, 5.492], [6.039, 4.92, 3.73], [6.677, 12.944, 5.287], [2.475, 4.7, 8.408], [0.159, 11.554, 7.354], [6.126, 4.85, 7.639], [5.382, 1.399, 2.713], [4.76, 12.328, 0.759], [13.456, 7.564, 3.071], [5.498, 12.109, 10.877], [4.712, 6.149, 0.655], [13.725, 5.145, 5.817], [5.009, 4.703, 11.046], [2.527, 3.407, 13.64], [4.284, 1.504, 9.594], [0.588, 7.903, 8.43], [1.019, 10.443, 1.48], [2.584, 10.381, 11.879], [7.917, 7.395, 1.725], [7.687, 0.375, 8.6], [1.929, 2.937, 3.198], [6.07, 8.283, 6.038], [7.543, 10.673, 8.349], [10.02, 12.372, 6.087], [10.378, 4.952, 3.075], [2.091, 6.587, 11.7], [13.024, 3.025, 0.987], [4.351, 2.291, 6.012], [1.19, 8.084, 1.423], [4.472, 7.92, 9.279], [11.123, 9.581, 8.637], [2.645, 6.798, 5.308], [4.358, 12.487, 7.436], [9.488, 8.604, 5.595], [0.141, 13.026, 13.158], [8.232, 7.391, 9.031], [6.317, 9.299, 12.519], [8.503, 11.218, 2.599], [10.772, 5.893, 13.478]], "Si": [[3.455, 6.014, 9.966], [0.714, 10.833, 13.078], [1.391, 6.276, 7.149], [6.197, 7.085, 7.982], [5.925, 2.771, 4.427], [9.089, 9.081, 7.724], [3.592, 5.235, 12.76], [10.08, 6.693, 1.619], [8.0, 12.514, 7.109], [5.562, 13.533, 9.105], [8.682, 12.79, 4.248]], "Te": [[11.8, 5.247, 9.623], [9.455, 11.989, 11.197], [11.792, 4.064, 7.192], [12.622, 3.32, 11.437], [10.97, 0.576, 11.1], [13.438, 13.359, 3.13], [10.662, 10.17, 13.08], [3.786, 10.596, 3.892], [12.847, 13.838, 7.219], [6.88, 1.34, 12.847], [8.17, 12.945, 13.586], [13.7, 10.136, 5.236], [1.43, 2.583, 11.499], [6.2, 9.768, 2.909], [11.293, 8.764, 2.392], [1.244, 1.592, 7.026], [9.539, 1.046, 3.144], [12.942, 9.291, 11.929], [13.342, 13.251, 10.575], [11.153, 13.273, 1.526]]}}, "run_times": ["a learned potential's quench at 0.5 K/ps in LAMMPS, 4 melts to a run, 4 runs (399 to 401 atoms): 5,212 to 5,299 s each on 4 vCPUs (AMD EPYC).", "a learned potential's quench of 6 small cells in LAMMPS (80 atoms): 207 s on 4 vCPUs (AMD EPYC).", "r²SCAN-D3 relaxation, 6 runs (77 to 80 atoms): 150 to 338 s each on 16 vCPUs (AMD EPYC, Intel Xeon).", "r²SCAN-D3 single point, 6 runs (77 to 80 atoms): 11 to 36 s each on 16 vCPUs (AMD EPYC, Intel Xeon).", "HSE06 single point, 6 runs (77 to 80 atoms): 40 to 112 s each on 16 vCPUs (Intel Xeon)."]}